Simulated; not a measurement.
{"formula": "BaCrOsO6", "space_group": "P312", "property": "altermagnetism and spin splitting", "method": {"name": "r²SCAN", "program": "dft", "known_error": "Its classing of a given order agreed with a second analysis for all 137 antiferromagnets in our tests, so it is as sure as the calculated order and structure."}, "notes": ["The values leave out spin–orbit coupling.", "The remaining notes are on the crystal's structure and ground state.", "With spin–orbit coupling a gap in r²SCAN is usually too narrow, so it needn't be nearer the real one than the gap without.", "The magnetic orders were compared without spin–orbit coupling, which is strong on Os, and can change which is lowest.", "r²SCAN can choose the wrong magnetic order, or give one to a crystal that really has none."], "caution": "The crystal's structure or ground state is in some doubt; see the notes after the results.", "values": {"is_altermagnet": false, "largest_spin_moment_within_a_sphere_μB": 2.04}, "structure": {"cell": {"a": 5.161, "c": 5.648}, "sites": [["Ba", "1a", 0, 0, 0], ["Cr", "1d", "1/3", "2/3", 0.5], ["Os", "1f", "2/3", "1/3", 0.5], ["O", "6l", 0.3999, 0.0042, 0.6909]], "relaxed_in": "r²SCAN", "starting_structure": "a calculated one from the Alexandria database"}, "ground_state": {"method": "r²SCAN", "program": "dft", "energy_above_hull_meV_per_atom": 76, "magnetic_order": "antiferromagnetic"}, "notes_on_the_results": {"notes": ["In the calculated order, spins are parallel out to 5.16 Å, and opposed in all of the Cr–Cr pairs at 5.65 Å and in all of the Os–Os pairs at 5.65 Å. The real crystal's pattern can be another.", "It isn't an altermagnet, since a translation takes one spin's atoms to the other's, which makes the two spins' bands the same at every k-point. None of the orders that were searched is one.", "The remaining notes are on the crystal's structure and ground state.", "Without a U, the gap in r²SCAN of a compound with moments on an open d shell can be several times too narrow."]}}